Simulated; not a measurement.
{"formula": "Ge7Si9", "space_group": "Pm", "property": "piezoelectric response", "method": {"name": "r²SCAN, from the Berry phases and stresses of strained cells, the Born charges and the vibrations at Γ, at 0 K", "program": "dft", "known_error": "In our tests of r²SCAN on three crystals like wurtzite, d₃₃ was 2 to 20% from the measured one, and a soft crystal's coefficients, or those whose electrons' and atoms' parts largely cancel, can be much further off."}, "notes": ["The coefficients are the independent ones of one domain, in Voigt's notation, with x along a and y in the plane of a and b. e is for a held strain, and d for a free crystal. Both change sign in the inverted crystal."], "caution": "Some of these results are doubtful; see the notes after them.", "values": {"largest_longitudinal_e_C_per_m2": 0.0, "largest_longitudinal_d_pC_per_N": 0.0, "largest_shear_d_pC_per_N": 0.0, "size_of_hydrostatic_d_pC_per_N": 0.0, "largest_longitudinal_g_mV_m_per_N": 0.1, "largest_thickness_coupling_k2_percent": 0.0, "largest_shear_thickness_coupling_k2_percent": 0.0, "largest_clamped_film_e31f_C_per_m2": 0.0, "largest_harvesting_figure_GPa": 0.0, "e_C_per_m2": {"e11": 0.0, "e12": 0.0, "e13": 0.0, "e15": 0.0, "e24": 0.0, "e26": 0.0, "e31": 0.0, "e32": 0.0, "e33": 0.0, "e35": 0.0}, "d_pC_per_N": {"d11": 0.0, "d12": 0.0, "d13": 0.0, "d15": 0.0, "d24": 0.0, "d26": 0.0, "d31": 0.0, "d32": 0.0, "d33": 0.0, "d35": 0.0}, "elastic_constants_GPa": {"C11": 150, "C12": 53.8, "C13": 53.6, "C22": 180, "C23": 25.6, "C33": 179, "C44": 48.3, "C55": 76.6, "C66": 76.5, "C15": 0.0, "C25": 0.0, "C35": 0.0, "C46": 0.0}}, "structure": {"cell": {"a": 11.069, "b": 3.915, "c": 15.656, "beta": 90}, "sites": [["Ge", "1a", 0, 0, 0], ["Ge", "1a", 0.0033, 0, 0.4967], ["Ge", "1a", 0.0076, 0, 0.2487], ["Ge", "1a", 0.1261, 0, 0.6267], ["Ge", "1a", 0.1308, 0, 0.8733], ["Ge", "1a", 0.4998, 0, 0.4986], ["Ge", "1a", 0.6266, 0, 0.6267], ["Ge", "1a", 0.6306, 0, 0.3724], ["Ge", "1b", 0.253, 0.5, 0.1226], ["Ge", "1b", 0.2568, 0.5, 0.6262], ["Ge", "1b", 0.3813, 0.5, 0.2502], ["Ge", "1b", 0.3837, 0.5, 0.9964], ["Ge", "1b", 0.7574, 0.5, 0.625], ["Ge", "1b", 0.8768, 0.5, 0.2483], ["Si", "1a", 0.1286, 0, 0.1228], ["Si", "1a", 0.1329, 0, 0.3737], ["Si", "1a", 0.5038, 0, 0.7532], ["Si", "1a", 0.5066, 0, 0.2467], ["Si", "1a", 0.5094, 0, 0.9981], ["Si", "1a", 0.6292, 0, 0.123], ["Si", "1a", 0.6314, 0, 0.8745], ["Si", "1a", 1.0005, 0, 0.7511], ["Si", "1b", 0.2536, 0.5, 0.3751], ["Si", "1b", 0.2565, 0.5, 0.8725], ["Si", "1b", 0.3753, 0.5, 0.4983], ["Si", "1b", 0.3824, 0.5, 0.7516], ["Si", "1b", 0.751, 0.5, 0.1225], ["Si", "1b", 0.7534, 0.5, 0.874], ["Si", "1b", 0.7551, 0.5, 0.3749], ["Si", "1b", 0.8739, 0.5, 0.9989], ["Si", "1b", 0.8781, 0.5, 0.4972], ["Si", "1b", 0.8799, 0.5, 0.7521]], "relaxed_in": "r²SCAN", "starting_structure": "a calculated one from the Open Quantum Materials Database"}, "ground_state": {"method": "r²SCAN", "program": "dft", "energy_above_hull_meV_per_atom": 9, "magnetic_order": "none"}, "notes_on_the_results": {"notes": ["The longitudinal e is largest in size along (x, y, z) = (0.94, 0.00, 0.34), at 0.00 C/m². Of that, 0.00 comes from the electrons with the atoms held, and 0.00 from the atoms' shifts.", "A plate's most nearly longitudinal thickness vibration has a coupling k² of under 0.1%, however the plate is cut. A shear thickness vibration's k² is under 0.1% in any cut.", "In a film that its substrate holds in the plane, the transverse coefficient e₃₁,f, which is the charge on its faces for a stretch in the plane, is up to 0.00 C/m² in size, with the film's normal along (x, y, z) = (0.98, 0.00, 0.20). The harvesting figure e₃₁,f²/ε is under 0.1 GPa.", "In size, the largest longitudinal d is 0.0 pC/N, along (x, y, z) = (0.98, 0.00, 0.20). The largest voltage coefficient g of a plate with electrodes on its faces, which is d over the free crystal's permittivity, both along its normal, is 0.1 mV m/N, along (x, y, z) = (0.98, 0.00, 0.20). The largest shear coefficient of any cut is 0.0 pC/N in size, with the field along (x, y, z) = (−0.84, 0.00, 0.55), and the shear in a plane that contains the field. The hydrostatic coefficient, which is the polarisation that an equal pressure on all sides gives, is 0.0 pC/N in size.", "No total e here reaches 0.1 C/m², and two programs' values can differ by 0.02 C/m², so e and the figures that follow from it are rough.", "The remaining notes are on the crystal's structure and ground state.", "At its size, the gap in r²SCAN is typically 20 to 40% too narrow, by our tests, and can be under half the real one."]}, "run_times": {"this_property": ["r²SCAN DFPT Γ-point phonons, permittivity and Born charges with their ground state (32 atoms, 36 k-points, 144-point k-mesh for the field's response in a reduced basis): 2.4 h on 16 vCPUs (Intel Xeon).", "r²SCAN DFPT permittivity and Born charges with their ground state (32 atoms, 162 k-points, 384-point k-mesh for the density and further k-points of its own for the field's response): 10 min on 32 vCPUs (Intel Xeon).", "r²SCAN single point with Berry-phase polarisation, 9 runs (32 atoms, 144 k-points): 50 s to 2.7 min each on 16 vCPUs (Intel Xeon), summing to 18 min.", "Together these used 49 vCPU-hours."]}}